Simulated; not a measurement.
{"formula": "K2RaNb2O7", "space_group": "I4/mmm", "property": "relaxed structure and formation energy", "method": {"name": "r²SCAN", "program": "dft", "known_error": "On oxides and halides in our tests, it missed measured formation enthalpies by 0.07 eV per atom and volumes by 1% on average."}, "notes": ["A learned potential took the relaxation's first steps, and DFT finished it. No distortion of lower symmetry was looked for, except any that an order of spins or orbitals brings, so the crystal may be unstable against one.", "The values with spin–orbit coupling rest on a further run, with no atom moved. All the others leave it out.", "The hull is built from a list of measured and predicted phases of these elements, in the same method. Most of those were relaxed by a learned potential and then loosely by DFT, which in a few left the potential's cell as it was.", "In our tests the cohesive energies of 22 transition metals missed by 0.4 eV per atom on average, and a compound carries its elements' errors in proportion.", "A label such as O1 counts that element's sites, in the structure's order.", "The formation energy is relative to bcc K, bcc Ra, bcc Nb and O₂ molecules.", "Our list of phases has no other structure of this formula, so none was compared.", "Nearly all the compounds of Ra from which the hull is built are copies of like elements' compounds, so a missing competing phase is likelier than usual.", "Radium has no stable isotope, so this crystal is radioactive.", "The gap in r²SCAN is typically 20 to 30% too narrow, by our tests.", "With spin–orbit coupling a gap in r²SCAN is usually too narrow, so it needn't be nearer the real one than the gap without."], "structure": {"cell": {"a": 4.046, "c": 22.003}, "sites": [["K", "4e", 0, 0, 0.192], ["Ra", "2a", 0, 0, 0], ["Nb", "4e", 0, 0, 0.399], ["O", "2b", 0, 0, 0.5], ["O", "4e", 0, 0, 0.316], ["O", "8g", 0, 0.5, 0.0945]], "relaxed_in": "r²SCAN", "before_relaxation": {"source": "a guess, made by putting other elements into another crystal's structure, with its cell estimated from like compounds, by learned potentials and a fit to DFT's volumes", "space_group": "I4/mmm", "cell": {"a": 4.049, "c": 21.963}, "sites": [["K", "4e", 0, 0, 0.1916], ["Ra", "2a", 0, 0, 0], ["Nb", "4e", 0, 0, 0.3991], ["O", "2b", 0, 0, 0.5], ["O", "4e", 0, 0, 0.3159], ["O", "8g", 0, 0.5, 0.0936]]}}, "values": {"formation_energy_eV_per_atom": -2.823, "energy_above_hull_meV_per_atom": 0, "cohesive_energy_eV_per_atom": 5.82, "band_gap_eV": 1.76, "gap_is_direct": false, "least_direct_gap_eV": 2.07, "density_g_per_cm3": 5.55, "volume_Å3_per_atom": 15.01, "magnetic_order": "none", "formation_energy_with_spin_orbit_eV_per_atom": -2.823, "band_gap_with_spin_orbit_eV": 1.61, "least_direct_gap_with_spin_orbit_eV": 1.89, "dimensions_of_bonding": 3, "is_polar": false, "nearest_neighbours_Å": {"Nb–O": 1.83, "K–O": 2.73, "Ra–O": 2.86}, "neighbours": {"K": "9 O (1 at 2.73, 4 at 2.87 and 4 at 2.95 Å)", "Ra": "12 O (4 at 2.86 and 8 at 2.90 Å) [RaO₁₂ cuboctahedron]", "Nb": "6 O (1 at 1.83, 4 at 2.03 and 1 at 2.22 Å) [NbO₆ octahedron, uneven bonds, angles 86 to 94°]", "O1": "2 Nb at 2.22 Å (180° apart) and 4 Ra at 2.86 Å", "O2": "1 Nb at 1.83 Å and 5 K (1 at 2.73 and 4 at 2.87 Å)", "O3": "2 Nb at 2.03 Å (172° apart), 2 Ra at 2.90 Å and 2 K at 2.95 Å"}, "shortest_distances_of_other_pairs_Å": {"K–Nb": 3.49, "Ra–Nb": 3.62, "K–K": 3.84}, "lowest_mixture_of_other_formulas": [{"formula": "Ra5Nb4O15", "space_group": "P-3m1", "share_of_atoms": 0.4, "formation_energy_eV_per_atom": -3.122, "structure_is_by_analogy": true}, {"formula": "KNbO3", "space_group": "R3m", "share_of_atoms": 0.333, "formation_energy_eV_per_atom": -2.777, "structure_is_from": "the Materials Project"}, {"formula": "K3NbO4", "space_group": "P-1", "share_of_atoms": 0.267, "formation_energy_eV_per_atom": -2.393, "structure_is_by_analogy": true}], "energy_above_that_mixture_meV_per_atom": -11}, "notes_on_the_results": {"notes": ["Through its 12 O, Ra shares faces with 4 Ra and 8 Nb, and corners with 4 Ra. Through its 6 O, Nb shares faces with 4 Ra, and corners with 5 Nb (Nb–O–Nb 172 to 180°). That count leaves out K.", "The relaxed crystal is itself among the listed phases, one built by analogy with a form of K₂BaNb₂O₇.", "No moments survive from a start with parallel spins.", "The band gap is indirect, from the zone-boundary point k = (0.5, 0.5, 0) to Γ. The least direct gap lies at Γ. Here k is in the reciprocal axes of the conventional cell."]}, "run_times": {"relaxation_and_ground_state": ["The learned potential PET-MAD, first guess at the structure, which DFT may not use (12 atoms): 12 s on 4 vCPUs (AMD EPYC).", "r²SCAN single point, 3 runs (12 atoms): from 9 s (49 k-points) to 31 s (49 k-points, spin-polarised) on 4 vCPUs (Intel Xeon), summing to 59 s.", "r²SCAN relaxation (12 atoms, 49 k-points, 6 steps): 73 s on 4 vCPUs (Intel Xeon).", "r²SCAN single point with band energies, 2 runs (12 atoms, 49 k-points): 10 s (bands at 13 k-points) and 19 s (bands at 52 k-points) on 4 vCPUs (Intel Xeon).", "r²SCAN+SOC single point with band energies (12 atoms, 49 k-points, bands at 9 k-points): 73 s on 4 vCPUs (Intel Xeon).", "r²SCAN+SOC single point with band energies (12 atoms, 49 k-points, with a search for the band edges over many further k-points): 60 s on 16 vCPUs (AMD EPYC).", "Together these used 32 vCPU-minutes."]}}